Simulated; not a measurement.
{"formula": "VSe2", "space_group": "P-3m1", "property": "relaxed structure and ground state", "method": {"name": "vdW-DF3-opt2", "program": "VASP 6.6.1", "in_general": "The crystal is relaxed with density functional theory in VASP, a plane-wave PAW code, using vdW-DF3-opt2, a nonlocal van der Waals functional, with spin. DFT starts from a learned potential's guess (PET-MAD or PET-OMat) where that lies near the starting structure, and from the starting structure too where the guess goes far. A few collinear magnetic orders are tried wherever a moment survives, and the relaxation keeps the starting symmetry unless such an order lowers it. All this is at 0 K, for perfectly ordered crystals, without zero-point energy, spin–orbit coupling or a Hubbard U. VASP gives the energies, forces and stresses, and our own optimiser moves the atoms and the cell, with the stress corrected for the finite cutoff.", "caveats": ["This functional's exchange is a GGA's, which makes a magnetic insulator's gap far too narrow, or closes it. In our test rev-vdW-DF2 gave NiCl₂ 1.0 eV, where HSE06 gave 4.2.", "The ground state's runs didn't search the filling of the open d or f shell, so a state of lower energy, perhaps with a gap, may have been missed."]}, "notes": ["This functional's exchange is a GGA's, which makes a magnetic insulator's gap far too narrow, or closes it. In our test rev-vdW-DF2 gave NiCl₂ 1.0 eV, where HSE06 gave 4.2."], "caution": "Some of these results are doubtful; see the notes after them.", "structure": {"cell": {"a": 3.328, "c": 6.104}, "sites": [["V", "1a", 0, 0, 0], ["Se", "2d", "1/3", "2/3", 0.2571]], "relaxed_in": "vdW-DF3-opt2", "starting_structure": "a calculated one from the Materials Project", "before_relaxation": {"space_group": "P-3m1", "cell": {"a": 3.426, "c": 6.35}, "sites": [["V", "1a", 0, 0, 0], ["Se", "2d", "1/3", "2/3", 0.2413]]}}, "values": {"volume_Å3_per_atom": 19.52, "density_g_per_cm3": 5.92, "formation_energy_eV_per_atom": -0.715, "band_gap_eV": 0.0, "magnetic_order": "ferromagnetic", "net_spin_moment_μB_per_formula_unit": 0.56, "largest_atomic_spin_moment_μB": 0.53}, "notes_on_the_results": {"notes": ["Relaxed VSe₂: space group P-3m1, 3 atoms in the primitive cell, 19.52 Å³ per atom, 5.92 g/cm³", "Neighbours: V has 6 Se at 2.48 Å and 6 V at 3.33 Å [VSe₆ octahedron, angles 84 to 96°]. Se has 3 V at 2.48 Å.", "The strongest bonds, judged by their lengths, form layers, and the shortest contact between those is Se–Se at 3.53 Å.", "DFT ends in this structure both from the starting structure and from a learned potential's guess.", "Formation energy: −0.715 eV per atom, from bcc V (space group Im-3m) and trigonal Se (space group P3_121).", "Magnetism: undecided, since the lowest states are too close to rank with confidence. One has opposed spins and no net moment, and the results here are for another, which is ferromagnetic, with a net moment of 0.56 μB per formula unit (μ₀M = 0.111 T). The moments within atomic spheres, whose radii are about 0.4 of each atom's shortest bond and so grow with it, are V 0.53 μB. DFT often gives a metal weak moments that the real one lacks, so these may not be real.", "No state is clearly lower than this one, of those found from five collinear starts. On the structure relaxed from parallel spins, rougher runs with fewer k-points give the states these energies in meV per V, by the share of V–V pairs that are opposed: all at 6.10 Å (0.4 μB on V), −4.9; parallel (0.3 μB on V), −2.5; no moments, 0. With each relaxed and with the full k-points, the best other state lies 0.2 meV per V lower. That is within these runs' error, and here parallel spins are shown.", "Band gap (vdW-DF3-opt2): none, so it is a metal. The density of states at the Fermi level, averaged over about 0.1 eV, is 0.60 per eV per atom. Its spin polarisation is 5%, in favour of the minority spin."]}, "run_times": {"this_calculation": ["VASP, vdW-DF3-opt2 single point, 19 runs (light settings): from 11 s (3 atoms, 576 k-points) to 5.1 min (12 atoms, 144 k-points, spin-polarised) on 16 vCPUs, summing to 28 min.", "The learned potential PET-OMat, finite-difference Hessian to precondition DFT's relaxation, 14 runs: from 8 s to 13 s (both of those: 3 atoms) on 4 vCPUs (Intel Xeon), summing to 2.1 min.", "VASP, vdW-DF3-opt2 relaxation, 14 runs: from 47 s (3 atoms, 405 k-points, 3 steps) to 9.2 min (6 atoms, 1,152 k-points, spin-polarised, 4 steps) on 16 vCPUs, summing to 53 min.", "VASP, vdW-DF3-opt2 single point with band energies (3 atoms, 2,304 k-points, bands at 238 k-points, spin-polarised): 2.2 min on 16 vCPUs (AMD EPYC).", "Together these used 22 vCPU-hours."]}}